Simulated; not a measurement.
{"formula": "LaYNi2P2", "space_group": "P-3m1", "property": "surface energy and work function", "of": {"face": "(0 0 0 1)", "termination": "half a plane of La, with NiP at 2.10 Å beneath it as cut"}, "method": {"name": "r²SCAN on a slab", "program": "dft", "known_error": "In our r²SCAN tests, work functions were 0.2 eV too low on average and up to 0.7 (37 faces of 16 crystals), and five elements' mean surface energies within 21% of measurement; compounds' are untested."}, "notes": ["The slab has no spin, so any moment that Ni would take up at the face is left out.", "The surface stress is rough: in our test on one face of a metal, it went from 0.8 to 1.9 N/m with the mesh and the thickness.", "The cut leaves half of one plane on each side, and a face that ends in a whole plane can have very different values.", "The cut breaks 22.4 La–Ni (3.07 Å), 22.4 La–P (3.12 Å) and 14.9 La–La (3.93 Å) bonds per nm², for the two new faces together.", "The slab is bare and stoichiometric. A learned potential (PET-OMat) chose its cut and starting positions, from which r²SCAN relaxed it. A reconstruction may have been missed, and no other thickness was tried."], "caution": "Some of these results are doubtful; see the notes after them.", "values": {"surface_energy_J_per_m2": 1.58, "work_function_eV": 2.26, "tensile_surface_stress_averaged_over_directions_N_per_m": 0.9, "outer_atoms_move_out_from_slab_middle_A": {"La": -0.36}}, "structure": {"cell": {"a": 3.933, "c": 8.027}, "sites": [["La", "1a", 0, 0, 0], ["Y", "1b", 0, 0, 0.5], ["Ni", "2d", "1/3", "2/3", 0.2581], ["P", "2d", "1/3", "2/3", 0.7337]], "relaxed_in": "r²SCAN", "starting_structure": "a calculated one from the Alexandria database", "slab": {"atoms": 24, "thickness_A": 16.1, "surface_cell": {"a": 3.93, "b": 6.81, "gamma": 90.0}}}, "ground_state": {"method": "r²SCAN", "program": "dft", "energy_above_hull_meV_per_atom": 3, "magnetic_order": "none"}, "notes_on_the_results": {"notes": ["Those differ slightly, which adds to the error of any difference between the runs, and can by itself fail a check."]}, "run_times": {"this_property": ["The learned potential PET-OMat, first guess at the structure, which DFT may not use (6 atoms): 7 s on 4 vCPUs (Intel Xeon).", "The learned potential PET-OMat, screening and relaxations of candidate slabs, 3 runs (at most 112 atoms): from 20 s (1 face) to 3.4 min (13 faces) on 16 vCPUs (AMD EPYC), summing to 4.7 min.", "r²SCAN relaxation in a fixed cell, 3 runs (cell with vacuum): from 24 s (30 atoms, 40 k-points, 5 steps) to 48 s (24 atoms, 60 k-points, 5 steps) on 16 vCPUs, summing to 1.9 min.", "r²SCAN single point, 3 runs: from 27 s (12 atoms, 1,008 k-points) to 68 s (30 atoms, 98 k-points, cell with vacuum) on 16 vCPUs (Intel Xeon), summing to 2.5 min.", "r²SCAN single point, 2 runs (6 atoms): 83 s (1,960 k-points) and 2.3 min (2,100 k-points) on 4 vCPUs (Intel Xeon).", "r²SCAN single point (24 atoms, 112 k-points, cell with vacuum): 1.9 min on 16 vCPUs (Intel Xeon).", "Together these used 3.2 vCPU-hours.", "These runs were for 3 cuts of its faces together."]}}